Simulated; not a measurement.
{"material": "amorphous H₄₀Si₃₇B₁₈C₅ at 2.195 g/cm³", "nominal_atomic_percent": {"B": 18.0, "C": 5.0, "H": 40.0, "Si": 37.0}, "how_its_cells_were_made": "Learned potentials (NEPs) cooled 6 melts of about 139 atoms (starting temperature 2100 to 2400 K) at 4.7 to 20 K/ps, at the stated density. Of several coolings of each, the amorphous one of lowest energy was annealed by the learned potential PET-MAD. The amorphous ones were 6 from NEP89. VASP, in r²SCAN+rVV10 without spin, then relaxed each glass's atoms at 0 K. Springs hindered gas molecules from forming while it was hot. The density is an input. So fast a quench leaves far more dangling bonds than a real film has, and the composition may really crystallise or unmix.", "caution": "Some of these results are doubtful; see the notes after them.", "remarks": ["Some of these results are doubtful; see the notes after them."], "cells": 6, "density": {"method": "It's an input.", "g_per_cm3": 2.19}, "pressure": {"method": "The static pressure at that density, in r²SCAN+rVV10 by our DFT code.", "known_error": "It was within 1.5 GPa of VASP's in 19 films. It depends on the quench, and isn't a prediction of a deposited film's stress.", "gpa": 8.4}, "thermal_conductivity": {"method": "Calculated by the harmonic theory of Allen and Feldman, in r²SCAN+rVV10 without spin, by our plane-wave PAW DFT code. That relaxed each cell's atoms again at its volume, to 0.003 eV/Å, and found its force constants by perturbation theory, at 500 eV and the k-point (¼, ¼, ¼). They were interpolated to 4×4×4 wavevectors, with the long-ranged forces of the Born charges. Those forces are left out in cells 1, 2, 4 and 6, and the levels there are smeared by 0.05 eV. A mode's diffusivity sums its couplings to the others by the heat flux, and we gave that sum's delta function a Gaussian's standard deviation of 1.3 to 1.4 meV, which is four spacings of the lower half of the modes. The modes have Bose–Einstein statistics, and the structure is frozen at every temperature. Anharmonicity, the long free paths of sound waves, any electrons' heat and a film's interfaces are left out.", "known_error": "It failed its check, and can read far too low. For 17 films of silicon nitride, silicon and carbon at room temperature, it gave a median 0.7 of the measured value, and 0.4 to 1.0 for eight in ten. It told them apart no better than one constant does. Hydrogenated silicon came out at a third of the measured value, and a bulk diamond-like carbon at under a tenth. Three carbon films read 0.8 to 1.5 at room temperature, and 0.4 to 0.9 at 100 K.", "numerical_tests": "In tests on ten networks' cells, more k-points moved the value at 300 K by 1% or less, and the Born charges' forces by up to 3%. Twice the atoms raised silicon's by 11%. VASP's force constants, with our own sum, agreed within about 1% in one cell.", "cautions": ["Some of these results are doubtful; see the notes after them."], "at_300_k_w_per_m_k": 0.615, "its_standard_error_over_the_cells": 0.02, "by_cell_at_300_k_w_per_m_k": {"1": 0.587, "2": 0.604, "3": 0.574, "4": 0.615, "5": 0.63, "6": 0.68}, "thermal_diffusivity_at_300_k_mm2_per_s": 0.291, "by_temperature_w_per_m_k": {"100 K": 0.363, "150 K": 0.474, "200 K": 0.542, "250 K": 0.585, "300 K": 0.615, "400 K": 0.651, "500 K": 0.67, "600 K": 0.682}, "notes_on_the_results": {"cautions": ["In cells 1, 3, 5 and 6, halving or doubling the Gaussian changes the value at 100 K by 10 to 13%.", "Cell 1: Its response to a field was very uneven, or off by over 10% by the program's estimate, so it was run again without the field."]}}, "minimum_thermal_conductivity": {"method": "Cahill and Pohl's formula, for comparison, with the speeds of sound from Voigt's averages of VASP's r²SCAN+rVV10 elastic constants. For those a learned potential proposed how the ions follow a strain.", "known_error": "For 17 films, the value at 300 K was a median 0.75 of the measured one, and 0.55 to 1.5 for eight in ten. It told them apart no better than one constant does.", "longitudinal_and_transverse_speeds_km_per_s": [7.99, 4.34], "at_300_k_w_per_m_k": 1.5, "at_high_temperature_w_per_m_k": 2.0}, "thermodynamics": {"method": "Our harmonic sums over the same r²SCAN+rVV10 modes of our DFT code, at constant volume.", "known_error": "They weren't checked against measurements. They leave out anharmonicity, expansion, the glass transition and the configurational entropy.", "heat_capacity_j_per_g_k": {"100 K": 0.323, "150 K": 0.518, "200 K": 0.691, "250 K": 0.839, "300 K": 0.964, "400 K": 1.15, "500 K": 1.28, "600 K": 1.38}, "vibrational_entropy_at_300_k_j_per_k_and_mole_of_atoms": 11.5, "zero_point_energy_mev_per_atom": 156.0}, "vibrations": {"method": "Our sums over the same harmonic r²SCAN+rVV10 modes and Allen–Feldman diffusivities of our DFT code, with the cells pooled. A participation ratio is 1 where all atoms share a mode's energy equally.", "known_error": "They weren't checked against measurements. In four cells of various glasses, VASP's wavenumbers agreed within about 5 cm⁻¹ (root mean square). So small a cell describes the lowest band poorly, and overstates a localised mode's participation ratio.", "columns": ["per cent of the modes", "their mean diffusivity in mm²/s", "per cent of the conductivity at 300 K", "their mean participation ratio at Γ", "per cent of the infrared intensity at Γ, by the Born charges of cells 3 and 5"], "by_wavenumber_per_cm": {"0 to 200": [15.9, 0.594, 61.0, 0.3, 3.1], "200 to 400": [17.2, 0.282, 27.7, 0.28, 5.2], "400 to 600": [18.4, 0.107, 8.7, 0.19, 10.0], "600 to 800": [14.3, 0.05, 2.0, 0.12, 21.3], "800 to 1000": [11.6, 0.027, 0.5, 0.1, 11.3], "1000 to 1200": [3.9, 0.011, 0.0, 0.06, 2.7], "1200 to 1400": [2.3, 0.003, 0.0, 0.03, 1.9], "1400 to 1600": [3.0, 0.012, 0.0, 0.04, 1.4], "1600 to 1800": [0.4, 0.013, 0.0, 0.01, 14.2], "1800 to 2000": [0.3, 0.0, 0.0, 0.01, 1.2], "2000 to 2200": [1.3, 0.0, 0.0, 0.01, 6.2], "2200 to 2400": [2.4, 0.001, 0.0, 0.01, 5.1], "2400 to 2600": [1.7, 0.002, 0.0, 0.01, 5.4], "2600 to 2800": [2.9, 0.002, 0.0, 0.01, 8.4], "2800 to 3000": [0.4, 0.0, 0.0, 0.01, 0.3], "3000 to 3200": [3.6, 0.001, 0.0, 0.02, 2.3], "3200 to 3400": [0.5, 0.0, 0.0, 0.01, 0.1]}}, "notes_on_the_results": {"caution": ["Some or all of this glass's cells have partly unmixed, into domains about as wide as a cell. So the values can depend on the cell's size, and needn't be a uniform glass's."], "remarks": ["The cells together hold free molecules, which a real film might lose: 2 C2H6, 1 C3H8, 2 CH4."]}, "run_times": ["r²SCAN+rVV10 relaxation, perturbation theory with a field and Allen–Feldman sums in our DFT code, 3 runs (138 to 141 atoms): 734 to 1,619 s each on 16 vCPUs (AMD EPYC).", "r²SCAN+rVV10 relaxation, perturbation theory and Allen–Feldman sums in our DFT code, 4 runs (138 to 142 atoms): 725 to 1,438 s each on 16 vCPUs (AMD EPYC)."]}